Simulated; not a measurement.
{"formula": "C3H4KN3O4", "space_group": "C2/m", "property": "Bader charges", "method": {"name": "r²SCAN+rVV10, with Bader's analysis of the density", "program": "our DFT code", "known_error": "In our tests on over 100 crystals, our DFT code's and VASP's mean charges of an element differed by 0.01 e in the median, and by about 0.3 e at most, in perchlorates, where our DFT code's match a calculation with all the electrons."}, "notes": ["Sites are numbered by element in the order of the structure's list, and are given only where an element's atoms differ by 0.05 e or more.", "A Bader charge is not an oxidation state: in a salt it's usually smaller, and in an alloy it also counts how the atoms share the space.", "Our own script averages the atoms' charges, and gives any maximum of the density on a bond between two like atoms of a non-metal or metalloid to those atoms.", "The remaining notes are on the crystal's structure and ground state.", "The gap in r²SCAN+rVV10 is typically 20 to 30% too narrow, by our tests."], "structure": {"cell": {"a": 10.832, "b": 16.388, "c": 6.976, "beta": 102.85}, "sites": [["K", "4i", 0.0776, 0, 0.2456], ["K", "4i", 0.4199, 0, 0.2402], ["C", "4g", 0, 0.3193, 0], ["C", "4h", 0, 0.2993, 0.5], ["C", "8j", 0.1015, 0.1697, 0.5968], ["C", "8j", 0.1009, 0.1893, 0.101], ["O", "4g", 0, 0.3943, 0], ["O", "4h", 0, 0.3739, 0.5], ["O", "4i", 0.1923, 0, 0.942], ["O", "4i", 0.3056, 0, 0.5407], ["O", "8j", 0.1962, 0.1548, 0.202], ["O", "8j", 0.1995, 0.1351, 0.6915], ["N", "4g", 0, 0.1478, 0], ["N", "4h", 0, 0.1279, 0.5], ["N", "8j", 0.1004, 0.2742, 0.0961], ["N", "8j", 0.101, 0.254, 0.5959], ["H", "8j", 0.1799, 0.2863, 0.6711], ["H", "8j", 0.1774, 0.3062, 0.1744], ["H", "8j", 0.1978, 0.0476, 0.861], ["H", "8j", 0.2268, 0.4524, 0.4031]], "relaxed_in": "r²SCAN+rVV10", "starting_structure": "a measured one from the Crystallography Open Database"}, "values": {"mean_charges_e": {"K": 0.89, "C": 1.96, "O": -1.26, "N": -1.34, "H": 0.58}, "charges_of_unlike_sites_e": {"C1": 2.03, "C2": 2.02, "C3": 1.93, "C4": 1.92, "N1": -1.3, "N2": -1.3, "N3": -1.35, "N4": -1.35, "H1": 0.54, "H2": 0.53, "H3": 0.62, "H4": 0.62}, "mean_basin_volumes_Å3": {"K": 19.2, "C": 4.0, "O": 17.5, "N": 13.9, "H": 2.0}}, "ground_state": {"method": "r²SCAN+rVV10", "program": "our DFT code", "energy_above_hull_meV_per_atom": 1, "magnetic_order": "none"}, "run_times": {"this_property": ["Our DFT code, r²SCAN+rVV10 single point with Bader charges (60 atoms, 80 k-points): 41 s on 16 vCPUs (AMD EPYC)."]}}